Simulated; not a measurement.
{"material": "Si₀.₂₈₁₂₅Ge₀.₇₁₈₇₅/Ge on Si(001)", "family": "junctions of silicon, germanium and tin", "design": {"substrate": "Si", "face": "001", "first": "Si0.28125Ge0.71875", "second": "Ge"}, "junction": "Si₀.₂₈₁₂₅Ge₀.₇₁₈₇₅/Ge on Si(001)", "substrate": "Si", "face": "001", "method": "VASP. Each layer is strained to the substrate's lattice and relaxed in r²SCAN+rVV10. Its band edges are HSE06's, plus the shift that spin–orbit coupling gives the valence edge in r²SCAN. A superlattice of the two, relaxed in r²SCAN, lines them up. An alloy's conduction edge is the centre of its lowest unfolded valley. Its valence edge comes from the centre of its cell's three top levels, split again by the standard three-band formula, with its parents' calculated splitting under this strain and the cell's own strength of spin–orbit coupling.", "check_against_measurements": {"summary": "Against 19 measured junctions on (001), the barrier for holes missed by 0.10 eV on average, which passed narrowly. Most were measured by only one laboratory each, 17 have pure silicon as one side, and only three differ in tin, by up to 10%. The four barriers for electrons all join silicon to alloys with at most 35% germanium, so those in germanium-rich or tin alloys are unchecked, as are junctions of germanium with its tin alloys, the (110) face and the gaps.", "properties": {"barrier for holes": {"bar": "met", "least_change_taken_as_resolved": "0.2 eV"}, "barrier for electrons": {"bar": "missed, with only four measured junctions against the six needed, though those were 0.05 eV off on average", "least_change_taken_as_resolved": "0.2 eV"}}}, "limits": "The atoms are at rest and the interfaces abrupt. Each layer is taken as coherent and uniform, whether or not it could be grown so. This method's gaps are mostly too small, by up to about 0.3 eV in cubic III–V compounds, 0.5 in cubic II–VI ones and 0.9 in ZnO, so it can close a narrow gap that is really open. Against the centre of the top levels in cells of 256 atoms, in r²SCAN without spin–orbit coupling, an alloy's valence edge was mostly within 0.04 eV, but up to 0.12 too low in alloys of very unlike anions, whose highest, partly localised level lay up to 0.18 above it. The small cell also mixes the valleys, so the conduction edge can lie 0.3 eV above the cell's lowest level, and is then uncertain by about 0.1.", "definition": "A barrier is the step in energy that a carrier meets in passing from the first layer into the second, as the mean of the superlattice's two interfaces. For electrons it is the second layer's conduction edge less the first's, and for holes the first layer's valence edge less the second's.", "barriers_eV": {"HSE06": {"electrons": 0.133, "holes": -0.287}, "HSE06 with spin–orbit coupling": {"electrons": 0.133, "holes": -0.309}}, "alignment_as_calculated": "of type II, with electrons in the first layer and holes in the second, whose edges lie 0.32 eV apart, though its smaller barrier is near enough to zero for the method's error to change the type", "first_layer": {"material": "Si0.28125Ge0.71875", "cell": "one special quasirandom structure of 32 atoms", "unstrained_a_by_Vegards_law_A": 5.589, "mean_strain_in_plane_percent": -2.81, "strain_along_growth_axis_percent": 1.82, "mean_tensile_stress_in_plane_GPa": -4.6, "mean_bond_lengths_A": {"Ge–Ge": 2.412, "Si–Ge": 2.372, "Si–Si": 2.338}, "band_gap_eV": {"HSE06": 0.706, "HSE06 with spin–orbit coupling": 0.63}, "HSE06_valleys_above_conduction_edge_eV": {"Δ": [0.0, 0.0, 0.41], "X": [0.17, 0.14, 0.51], "L": [0.4, 0.41, 0.38, 0.4], "Γ": [1.32]}, "splitting_of_top_two_valence_bands_from_its_parents_under_this_strain_eV": 0.122, "small_cells_own_highest_level_above_the_valence_edge_eV": -0.002, "structure_before_relaxing": {"cell_A": [[7.682, 0.0, 0.0], [0.0, 7.682, 0.0], [0.0, 0.0, 11.481]], "symbols": ["Si", "Si", "Si", "Ge", "Ge", "Si", "Ge", "Ge", "Ge", "Ge", "Ge", "Si", "Ge", "Ge", "Ge", "Si", "Ge", "Si", "Ge", "Ge", "Ge", "Ge", "Ge", "Ge", "Si", "Ge", "Ge", "Ge", "Ge", "Ge", "Ge", "Si"], "positions_A": [[0.0, 0.0, 0.718], [1.92, 0.0, 2.153], [1.92, 1.92, 3.588], [0.0, 1.92, 5.023], [0.0, 0.0, 6.458], [1.92, 0.0, 7.893], [1.92, 1.92, 9.329], [0.0, 1.92, 10.764], [0.0, 3.841, 0.718], [1.92, 3.841, 2.153], [1.92, 5.762, 3.588], [0.0, 5.762, 5.023], [0.0, 3.841, 6.458], [1.92, 3.841, 7.893], [1.92, 5.762, 9.329], [0.0, 5.762, 10.764], [3.841, 0.0, 0.718], [5.762, 0.0, 2.153], [5.762, 1.92, 3.588], [3.841, 1.92, 5.023], [3.841, 0.0, 6.458], [5.762, 0.0, 7.893], [5.762, 1.92, 9.329], [3.841, 1.92, 10.764], [3.841, 3.841, 0.718], [5.762, 3.841, 2.153], [5.762, 5.762, 3.588], [3.841, 5.762, 5.023], [3.841, 3.841, 6.458], [5.762, 3.841, 7.893], [5.762, 5.762, 9.329], [3.841, 5.762, 10.764]]}, "structure_after_relaxing": {"cell_A": [[7.682, 0.0, 0.0], [0.0, 7.682, 0.0], [0.0, 0.0, 11.381]], "symbols": ["Si", "Si", "Si", "Ge", "Ge", "Si", "Ge", "Ge", "Ge", "Ge", "Ge", "Si", "Ge", "Ge", "Ge", "Si", "Ge", "Si", "Ge", "Ge", "Ge", "Ge", "Ge", "Ge", "Si", "Ge", "Ge", "Ge", "Ge", "Ge", "Ge", "Si"], "positions_A": [[0.006, -0.025, 0.741], [1.894, 0.012, 2.13], [1.919, 1.895, 3.512], [0.029, 1.912, 4.943], [0.029, -0.026, 6.401], [1.918, -0.013, 7.836], [1.916, 1.889, 9.237], [0.005, 1.88, 10.7], [0.009, 3.863, 0.689], [1.943, 3.827, 2.13], [1.894, 5.788, 3.547], [0.004, 5.77, 4.968], [0.004, 3.867, 6.366], [1.911, 3.853, 7.837], [1.92, 5.793, 9.287], [0.009, 5.797, 10.702], [3.837, -0.027, 0.746], [5.789, -0.012, 2.106], [5.762, 1.891, 3.513], [3.811, 1.905, 4.942], [3.81, 0.001, 6.424], [5.762, -0.009, 7.831], [5.766, 1.917, 9.26], [3.836, 1.935, 10.699], [3.831, 3.869, 0.696], [5.739, 3.854, 2.104], [5.789, 5.793, 3.551], [3.838, 5.776, 4.968], [3.838, 3.839, 6.391], [5.771, 3.851, 7.832], [5.762, 5.767, 9.312], [3.831, 5.751, 10.702]]}}, "second_layer": {"material": "Ge", "cell": "four atoms", "unstrained_a_by_Vegards_law_A": 5.65, "mean_strain_in_plane_percent": -3.86, "strain_along_growth_axis_percent": 2.84, "mean_tensile_stress_in_plane_GPa": -6.5, "mean_bond_lengths_A": {"Ge–Ge": 2.408}, "band_gap_eV": {"HSE06": 0.553, "HSE06 with spin–orbit coupling": 0.455}, "HSE06_valleys_above_conduction_edge_eV": {"Δ": [-0.0, -0.0, 0.68], "L": [0.13, 0.13, 0.13, 0.13], "X": [0.23, 0.23, 0.83], "Γ": [0.62]}, "r2SCAN_splitting_of_top_two_valence_bands_eV": 0.162, "structure_before_relaxing": {"cell_A": [[3.841, 0.0, 0.0], [0.0, 3.841, 0.0], [0.0, 0.0, 5.863]], "symbols": ["Ge", "Ge", "Ge", "Ge"], "positions_A": [[0.0, 0.0, 0.733], [1.92, 0.0, 2.199], [1.92, 1.92, 3.664], [0.0, 1.92, 5.13]]}, "structure_after_relaxing": {"cell_A": [[3.841, 0.0, 0.0], [0.0, 3.841, 0.0], [0.0, 0.0, 5.81]], "symbols": ["Ge", "Ge", "Ge", "Ge"], "positions_A": [[0.0, -0.0, 0.726], [1.92, 0.0, 2.179], [1.92, 1.92, 3.632], [-0.0, 1.92, 5.084]]}}, "superlattice_before_relaxing": {"cell_A": [[7.682, 0.0, 0.0], [0.0, 7.682, 0.0], [0.0, 0.0, 34.503]], "symbols": ["Si", "Si", "Si", "Ge", "Ge", "Si", "Ge", "Ge", "Ge", "Ge", "Ge", "Si", "Ge", "Ge", "Ge", "Si", "Ge", "Si", "Ge", "Ge", "Ge", "Ge", "Ge", "Ge", "Si", "Ge", "Ge", "Ge", "Ge", "Ge", "Ge", "Si", "Si", "Si", "Si", "Ge", "Ge", "Ge", "Ge", "Si", "Ge", "Si", "Ge", "Ge", "Si", "Ge", "Ge", "Ge", "Ge", "Ge", "Ge", "Ge", "Ge", "Ge", "Ge", "Ge", "Ge", "Ge", "Ge", "Ge", "Ge", "Ge", "Ge", "Ge", "Ge", "Ge", "Ge", "Ge", "Ge", "Ge", "Ge", "Ge", "Ge", "Ge", "Ge", "Ge", "Ge", "Ge", "Ge", "Ge", "Ge", "Ge", "Ge", "Ge", "Ge", "Ge", "Ge", "Ge", "Ge", "Ge", "Ge", "Ge", "Ge", "Ge", "Ge", "Ge"], "positions_A": [[0.006, 7.657, 0.741], [1.894, 0.012, 2.13], [1.919, 1.895, 3.512], [0.029, 1.912, 4.943], [0.029, 7.656, 6.401], [1.918, 7.669, 7.836], [1.916, 1.889, 9.237], [0.005, 1.88, 10.7], [0.009, 3.863, 0.689], [1.943, 3.827, 2.13], [1.894, 5.788, 3.547], [0.004, 5.77, 4.968], [0.004, 3.867, 6.366], [1.911, 3.853, 7.837], [1.92, 5.793, 9.287], [0.009, 5.797, 10.702], [3.837, 7.655, 0.746], [5.789, 7.67, 2.106], [5.762, 1.891, 3.513], [3.811, 1.905, 4.942], [3.81, 0.001, 6.424], [5.762, 7.673, 7.831], [5.766, 1.917, 9.26], [3.836, 1.935, 10.699], [3.831, 3.869, 0.696], [5.739, 3.854, 2.104], [5.789, 5.793, 3.551], [3.838, 5.776, 4.968], [3.838, 3.839, 6.391], [5.771, 3.851, 7.832], [5.762, 5.767, 9.312], [3.831, 5.751, 10.702], [0.006, 7.657, 12.122], [1.894, 0.012, 13.511], [1.919, 1.895, 14.893], [0.029, 1.912, 16.324], [0.009, 3.863, 12.07], [1.943, 3.827, 13.511], [1.894, 5.788, 14.928], [0.004, 5.77, 16.349], [3.837, 7.655, 12.127], [5.789, 7.67, 13.488], [5.762, 1.891, 14.895], [3.811, 1.905, 16.324], [3.831, 3.869, 12.077], [5.739, 3.854, 13.485], [5.789, 5.793, 14.932], [3.838, 5.776, 16.349], [0.0, 0.0, 17.798], [1.92, 0.0, 19.251], [1.92, 1.92, 20.703], [0.0, 1.92, 22.156], [0.0, 0.0, 23.609], [1.92, 0.0, 25.061], [1.92, 1.92, 26.514], [0.0, 1.92, 27.967], [0.0, 0.0, 29.419], [1.92, 0.0, 30.872], [1.92, 1.92, 32.324], [0.0, 1.92, 33.777], [0.0, 3.841, 17.798], [1.92, 3.841, 19.251], [1.92, 5.762, 20.703], [0.0, 5.762, 22.156], [0.0, 3.841, 23.609], [1.92, 3.841, 25.061], [1.92, 5.762, 26.514], [0.0, 5.762, 27.967], [0.0, 3.841, 29.419], [1.92, 3.841, 30.872], [1.92, 5.762, 32.324], [0.0, 5.762, 33.777], [3.841, 0.0, 17.798], [5.762, 0.0, 19.251], [5.762, 1.92, 20.703], [3.841, 1.92, 22.156], [3.841, 0.0, 23.609], [5.762, 0.0, 25.061], [5.762, 1.92, 26.514], [3.841, 1.92, 27.967], [3.841, 0.0, 29.419], [5.762, 0.0, 30.872], [5.762, 1.92, 32.324], [3.841, 1.92, 33.777], [3.841, 3.841, 17.798], [5.762, 3.841, 19.251], [5.762, 5.762, 20.703], [3.841, 5.762, 22.156], [3.841, 3.841, 23.609], [5.762, 3.841, 25.061], [5.762, 5.762, 26.514], [3.841, 5.762, 27.967], [3.841, 3.841, 29.419], [5.762, 3.841, 30.872], [5.762, 5.762, 32.324], [3.841, 5.762, 33.777]]}, "superlattice_after_relaxing": {"cell_A": [[7.682, 0.0, 0.0], [0.0, 7.682, 0.0], [0.0, 0.0, 34.503]], "symbols": ["Si", "Si", "Si", "Ge", "Ge", "Si", "Ge", "Ge", "Ge", "Ge", "Ge", "Si", "Ge", "Ge", "Ge", "Si", "Ge", "Si", "Ge", "Ge", "Ge", "Ge", "Ge", "Ge", "Si", "Ge", "Ge", "Ge", "Ge", "Ge", "Ge", "Si", "Si", "Si", "Si", "Ge", "Ge", "Ge", "Ge", "Si", "Ge", "Si", "Ge", "Ge", "Si", "Ge", "Ge", "Ge", "Ge", "Ge", "Ge", "Ge", "Ge", "Ge", "Ge", "Ge", "Ge", "Ge", "Ge", "Ge", "Ge", "Ge", "Ge", "Ge", "Ge", "Ge", "Ge", "Ge", "Ge", "Ge", "Ge", "Ge", "Ge", "Ge", "Ge", "Ge", "Ge", "Ge", "Ge", "Ge", "Ge", "Ge", "Ge", "Ge", "Ge", "Ge", "Ge", "Ge", "Ge", "Ge", "Ge", "Ge", "Ge", "Ge", "Ge", "Ge"], "positions_A": [[0.005, 7.687, 0.729], [1.89, 0.021, 2.119], [1.919, 1.894, 3.512], [0.03, 1.911, 4.945], [0.03, 7.653, 6.401], [1.919, 7.668, 7.836], [1.916, 1.888, 9.236], [0.006, 1.879, 10.703], [0.003, 3.837, 0.689], [1.945, 3.818, 2.121], [1.893, 5.789, 3.533], [0.005, 5.771, 4.96], [0.004, 3.869, 6.364], [1.911, 3.854, 7.837], [1.92, 5.794, 9.289], [0.01, 5.798, 10.705], [3.837, 7.68, 0.743], [5.793, 7.678, 2.097], [5.762, 1.887, 3.517], [3.81, 1.903, 4.944], [3.809, -0.003, 6.423], [5.761, 7.672, 7.832], [5.766, 1.916, 9.262], [3.834, 1.934, 10.702], [3.837, 3.842, 0.694], [5.737, 3.846, 2.105], [5.791, 5.795, 3.54], [3.838, 5.776, 4.959], [3.837, 3.841, 6.389], [5.771, 3.851, 7.833], [5.761, 5.767, 9.315], [3.83, 5.751, 10.705], [0.006, 7.656, 12.128], [1.893, 0.01, 13.52], [1.919, 1.896, 14.899], [0.026, 1.919, 16.325], [0.011, 3.865, 12.072], [1.943, 3.829, 13.518], [1.891, 5.788, 14.944], [-0.0, 5.763, 16.366], [3.837, 7.654, 12.134], [5.79, 7.667, 13.496], [5.762, 1.896, 14.893], [3.814, 1.907, 16.325], [3.829, 3.869, 12.079], [5.738, 3.856, 13.483], [5.792, 5.787, 14.94], [3.842, 5.773, 16.362], [0.004, -0.018, 17.776], [1.913, -0.001, 19.248], [1.916, 1.923, 20.695], [0.0, 1.922, 22.154], [-0.001, -0.0, 23.605], [1.921, -0.0, 25.059], [1.921, 1.921, 26.515], [-0.001, 1.921, 27.97], [-0.0, -0.0, 29.424], [1.925, 0.003, 30.872], [1.923, 1.914, 32.335], [-0.0, 1.886, 33.784], [0.004, 3.859, 17.77], [1.917, 3.842, 19.237], [1.919, 5.759, 20.698], [-0.001, 5.76, 22.151], [-0.001, 3.842, 23.607], [1.921, 3.842, 25.059], [1.921, 5.761, 26.514], [-0.0, 5.762, 27.969], [-0.0, 3.842, 29.426], [1.918, 3.839, 30.883], [1.921, 5.769, 32.328], [0.006, 5.799, 33.789], [3.838, 0.008, 17.808], [5.769, 0.004, 19.241], [5.766, 1.923, 20.695], [3.841, 1.921, 22.147], [3.842, 0.001, 23.603], [5.761, 0.0, 25.06], [5.761, 1.921, 26.514], [3.842, 1.923, 27.97], [3.841, -0.001, 29.418], [5.757, 0.001, 30.875], [5.759, 1.914, 32.335], [3.841, 1.935, 33.795], [3.838, 3.832, 17.783], [5.765, 3.837, 19.23], [5.763, 5.759, 20.689], [3.843, 5.761, 22.148], [3.842, 3.84, 23.604], [5.761, 3.841, 25.06], [5.761, 5.761, 26.514], [3.841, 5.76, 27.968], [3.841, 3.842, 29.429], [5.764, 3.841, 30.886], [5.761, 5.769, 32.338], [3.835, 5.746, 33.791]]}, "run_times": ["r²SCAN+rVV10 relaxation of a strained layer in VASP, 2 runs (4 to 32 atoms): 154 to 1,922 s each on 16 vCPUs (AMD EPYC, Intel Xeon).", "r²SCAN and HSE06 levels of a strained layer in VASP, 2 runs (4 to 32 atoms): 197 to 4,224 s each on 16 vCPUs (AMD EPYC).", "r²SCAN levels of a strained layer, without and with spin–orbit coupling, in VASP, 2 runs (4 to 32 atoms): 65 to 756 s each on 16 vCPUs (Intel Xeon).", "r²SCAN relaxation of the superlattice in VASP (96 atoms): 1,509 s on 60 vCPUs (AMD EPYC)."]}